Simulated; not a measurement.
{"material": "amorphous Mg₇₀Zn₂₇Ag₃", "nominal_atomic_percent": {"Ag": 3.0, "Mg": 70.0, "Zn": 27.0}, "how_its_cells_were_made": "The learned potential PET-MAD-S 1.6 cooled 6 melts of about 100 atoms (starting temperature 1100 to 1200 K) at 12 to 13 K/ps, with its pressure corrected to DFT's, to 45% of their starting temperature, and then to 300 K in a few ps. VASP, in r²SCAN at one k-point, without spin, then relaxed each glass's atoms and volume at 0 K. So fast a quench leaves more disorder than a real glass has, and the composition may really crystallise or unmix.", "cell": "Number 4 of 6. One cell's values scatter about the glass's.", "atoms_in_the_cell": {"Ag": 4, "Mg": 71, "Zn": 27}, "structure": {"method": "A learned potential's quench, relaxed in r²SCAN by VASP.", "cubic_cell_side_angstrom": 12.656, "positions_angstrom": {"Ag": [[3.89, 3.68, 4.28], [4.74, 8.91, 5.92], [9.01, 0.69, 7.4], [11.41, 7.38, 11.15]], "Mg": [[12.57, 1.99, 0.27], [8.93, 10.79, 2.23], [10.66, 8.38, 1.34], [0.33, 10.92, 6.87], [8.05, 11.74, 9.49], [5.56, 3.49, 0.6], [6.27, 4.38, 5.74], [3.36, 9.13, 10.7], [4.95, 12.23, 10.45], [2.13, 9.22, 4.88], [7.71, 1.0, 1.73], [3.48, 0.66, 3.59], [0.2, 6.22, 0.94], [11.18, 10.19, 4.28], [8.21, 1.81, 4.87], [3.7, 6.39, 5.02], [11.85, 3.13, 7.88], [8.83, 6.92, 11.88], [6.56, 9.05, 10.61], [12.16, 8.18, 6.6], [9.99, 9.94, 11.39], [10.52, 1.14, 2.76], [5.04, 1.61, 5.8], [3.38, 1.43, 8.39], [7.2, 11.45, 12.35], [6.59, 11.78, 6.57], [11.29, 0.58, 5.79], [12.47, 9.33, 9.39], [11.99, 11.41, 1.54], [11.72, 6.74, 3.86], [1.76, 4.02, 9.35], [4.93, 8.28, 2.94], [12.02, 4.45, 11.13], [8.04, 7.54, 2.62], [2.77, 4.68, 12.19], [5.8, 6.76, 0.17], [2.09, 11.49, 9.33], [7.21, 8.88, 7.41], [4.44, 6.28, 9.92], [9.9, 10.53, 7.19], [2.54, 7.88, 7.78], [8.79, 5.32, 4.51], [0.57, 9.23, 12.41], [4.69, 10.12, 8.31], [6.05, 5.26, 3.0], [1.72, 2.28, 5.66], [9.27, 8.19, 5.37], [2.85, 2.77, 1.74], [2.98, 7.68, 0.57], [9.94, 0.22, 12.24], [9.73, 7.91, 8.83], [10.66, 5.73, 6.73], [9.68, 3.26, 0.13], [9.69, 2.3, 9.9], [3.77, 4.31, 7.24], [7.15, 1.53, 11.42], [11.19, 12.41, 9.07], [0.96, 5.38, 6.46], [1.45, 6.83, 10.64], [4.73, 3.22, 10.3], [0.95, 11.96, 4.04], [8.8, 3.56, 7.3], [0.2, 12.07, 11.51], [11.3, 3.5, 4.72], [3.1, 11.89, 6.31], [1.3, 4.57, 3.57], [4.75, 0.3, 0.9], [2.82, 10.44, 2.06], [6.6, 1.79, 8.39], [2.59, 1.51, 11.51], [7.41, 4.42, 10.93]], "Zn": [[0.5, 1.88, 3.09], [7.77, 5.08, 0.97], [8.0, 6.22, 7.08], [0.12, 1.84, 10.14], [3.5, 5.52, 2.11], [10.04, 5.62, 1.91], [9.75, 5.19, 9.54], [8.76, 3.38, 2.7], [5.87, 2.33, 3.18], [0.77, 0.81, 7.74], [6.14, 10.73, 2.14], [7.26, 6.71, 9.48], [6.26, 4.62, 8.43], [2.83, 11.4, 12.14], [0.42, 9.09, 2.57], [8.89, 11.71, 4.86], [1.89, 7.22, 3.07], [7.54, 9.02, 0.55], [11.78, 3.84, 1.92], [4.92, 9.71, 0.23], [6.65, 7.18, 4.99], [1.81, 0.25, 1.35], [4.54, 10.87, 4.21], [5.3, 6.76, 7.32], [6.47, 12.51, 3.89], [7.08, 9.8, 4.47], [12.28, 6.21, 8.79]]}}, "density": {"method": "The volume that VASP's r²SCAN gave after the learned potential's quench.", "known_error": "Against 31 measured amorphous metals it was 3% high on average, and its root-mean-square error in a change was 9%.", "g_per_cm3": 3.21}, "resistivity": {"method": "Calculated by the Kubo–Greenwood formula, in r²SCAN without spin, by our plane-wave PAW DFT code, at 500 eV on a shifted 3×3×3 mesh. The formula's delta function is broadened to a half-width of 0.1 eV at 1/e of its height. The conductivity is averaged over the axes. The structure is VASP's relaxed one, with no thermal motion, so the temperature enters only by the Fermi function. Spin–orbit coupling, localisation beyond the cell, and a real sample's impurities, voids and surfaces are left out.", "known_error": "It narrowly missed our bar on 93 measured amorphous metals with under 40% of Mn, Fe and Co. It was about 10% low on average, and the root-mean-square error of the logarithm was 26% (32% among films), against 53% for one constant. By a split made afterwards, the 71 that are based on transition metals give 21% against 28%, with 83% of clearly different pairs in the right order, where our bar is 85%. All ten that measure over 300 µΩ cm came out at 0.4 to 0.7 of that. Only one of the 93 held nitrogen, and none was a boride or phosphide of an early transition metal.", "cautions": ["Some of these results are doubtful; see the notes after them."], "at_300_k_microohm_cm": 48.3, "at_other_broadenings_microohm_cm": {"0.05 eV": 53.3, "0.2 eV": 48.8, "0.4 eV": 55.9}, "notes_on_the_results": {"cautions": ["Among the 16 checked alloys that were calculated at under 100 µΩ cm, one constant did nearly as well as this method (27% against 24%), and so good a conductor can need a larger cell."]}}, "density_of_states": {"method": "Our sums over the same levels, in r²SCAN without spin, by our plane-wave PAW DFT code, each broadened by exp(−x²/s²) with s = 0.15 eV, and counting both spins.", "known_error": "It wasn't checked against measurements. A measured Sommerfeld coefficient is larger than the bare one, by the electrons' coupling to vibrations and spins.", "at_the_fermi_level_per_ev_and_atom": 0.34}, "run_times": ["r²SCAN ground state and Kubo–Greenwood sums in our DFT code (102 atoms): 160 s on 16 vCPUs (AMD EPYC)."]}